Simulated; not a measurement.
{"formula": "K3TaF8", "space_group": "P6_3mc", "property": "spin–orbit splittings at the band edges", "method": {"name": "r²SCAN with spin–orbit coupling", "program": "dft", "known_error": "In our tests on 11 semiconductors with no atom heavier than tellurium, r²SCAN's split-off energies were typically 5% under the measured ones (in Carrier and Wei, arXiv:cond-mat/0403409), while its gaps are usually too narrow, and its spin splittings have had only one test against measurement (Sakano et al., arXiv:1205.3005)."}, "notes": ["The bands, and so the gap, were made self-consistent with spin–orbit coupling, with no atom moved.", "Coordinates of k are in the reciprocal axes of the conventional cell.", "The remaining notes are on the crystal's structure and ground state.", "The gap of a halide in r²SCAN is typically 25 to 35% too narrow, by our tests."], "structure": {"cell": {"a": 8.227, "c": 6.242}, "sites": [["K", "6c", 0.1542, 0.8458, 0], ["Ta", "2b", "1/3", "2/3", 0.4953], ["F", "2a", 0, 0, 0.258], ["F", "2b", "1/3", "2/3", 0.8099], ["F", "6c", 0.2008, 0.7992, 0.5733], ["F", "6c", 0.438, 0.562, 0.2889]], "relaxed_in": "r²SCAN", "starting_structure": "a measured one from the Crystallography Open Database"}, "values": {"r²SCAN_gap_without_the_coupling_eV": 4.4, "r²SCAN_gap_with_the_coupling_eV": 4.33, "valence_top_at": "Γ", "conduction_bottom_at": "near k = (0, 0, 0.25)", "valence_spin_splitting_meV": 0, "valence_spin_splitting_coefficient_α_eV_Å": "under 0.05", "conduction_spin_splitting_meV": 0}, "ground_state": {"method": "r²SCAN", "program": "dft", "energy_above_hull_meV_per_atom": 0, "magnetic_order": "none"}, "notes_on_the_results": {"notes": ["Without the coupling, neither edge is a threefold level that lies clear of the other bands, so no split-off energy is given.", "Spins at the valence edge: the band's two branches lie within 1 meV of each other. Near Γ they have no splitting that is linear in k, or one with a coefficient under 0.05 eV Å.", "Spins at the conduction edge: the band's two branches lie within 1 meV of each other. The edge is a valley away from the k-points at which time reversal makes them meet, so it has no linear coefficient."]}, "run_times": {"this_property": ["r²SCAN+SOC single point with band energies (24 atoms, 36 k-points, with a search for the band edges over many further k-points): 63 s on 16 vCPUs (AMD EPYC)."]}}